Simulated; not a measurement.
{"formula": "Ti2Ag", "space_group": "I4/mmm", "property": "dilute substitutional solute", "of": {"solute": "Mn"}, "method": {"name": "r²SCAN supercell, relaxed in a fixed cell and corrected for its strain", "program": "dft", "known_error": "In pure non-magnetic metals, plain r²SCAN missed 22 measured heats of solution by 0.13 eV on average and up to 0.5, 32 changes of volume by 0.6 Å³ and up to 3.8, with transition metals' the worst, and 18 bindings with a vacancy by 0.07 eV and up to 0.2, and all three heats at saturation were 0.3 to 0.7 eV too high; no compound was checked."}, "notes": ["One atom of Mn took the place of one of Ag or Ti in a supercell of 48 atoms that repeats every 9.6 Å, and the atoms were relaxed in the fixed cell. Each of two unlike sites was calculated."], "structure": {"cell": {"a": 2.936, "c": 11.887}, "sites": [["Ti", "4e", 0, 0, 0.3284], ["Ag", "2a", 0, 0, 0]], "relaxed_in": "r²SCAN", "starting_structure": "a calculated one from the Materials Project"}, "values": {"replaces": "Ag", "heat_of_solution_from_its_element_eV": 0.31, "chemical_potential_of_the_replaced_atom_for_that_heat_from_its_element_eV": -0.13, "heat_of_solution_at_saturation_eV": 0.56, "change_of_volume_Å3_per_solute_atom": -1.3, "solute_moment_μB": 3.9}, "ground_state": {"method": "r²SCAN", "program": "dft", "energy_above_hull_meV_per_atom": 0, "magnetic_order": "none"}, "notes_on_the_results": {"notes": ["Its heat of solution on Ag is 0.31 eV, counted from antiferromagnetic δ-Mn (space group Im-3m, lower in r²SCAN than its usual form). That is for the growth of the host that favours the solute most, with a chemical potential, counted from the element at 0 K, of −0.13 eV for Ag, in equilibrium with elemental Ti. The heat would be 0.35 eV on Ti, in the growth that favours each. So those differences needn't be site preferences. The Mn prefers the site of Ag to that of Ti by 0.07 eV where the host is grown poorest in Ag, and the site of Ti to that of Ag by 0.01 eV where it is poorest in Ti. At saturation the heat on Ag is 0.56 eV, with chemical potentials, counted from the elements at 0 K, of −0.25 eV for Mn and −0.13 eV for Ag, in equilibrium with elemental Ti and solid TiMn (structure by analogy). That heat depends on how stable solid TiMn really is, for which only a predicted structure was used. The higher the heat at saturation, the less dissolves.", "With the Mn on Ag, relaxing moves the nearest atoms: 8 Ti by 0.02 Å inwards; 4 Ag by 0.03 Å inwards. The Mn stays on the site, and as nearest neighbours has 8 Ti at 2.89 Å and 4 Ag at 2.90 Å. By the cell's stress and the host's bulk modulus, each atom of Mn would shrink the crystal by 1.3 Å³, or 8% of a mean atom's volume. The Mn has a moment of 3.92 μB. A real solute's may fluctuate or be screened, which this calculation can't show, and its size and heat depend on it. The cell has a net moment of 3.13 μB, along the solute's. The host's largest moments, up to 0.14 μB, are on 6 Ti at 2.9 Å and 2 Ti at 3.9 Å from the solute's site.", "On Ti the Mn would change the volume by −1.8 Å³, has a moment of 3.89 μB, and has 8 Ti at 2.80 to 2.91 Å and 4 Ag at 2.87 Å.", "No site between the atoms was calculated. Each cell was relaxed again after the Mn had been pushed 0.3 Å off its place, so that no symmetry could hold it. That gained no more than 0.02 eV. A lower form may still have been missed. Zero-point motion and the entropy of vibrations are left out."]}, "run_times": {"this_property": ["Choice of a supercell: 4 s on 16 vCPUs (AMD EPYC).", "r²SCAN single point, 7 runs: from 16 s (3 atoms, 2,880 k-points) to 14 min (48 atoms, 180 k-points, spin-polarised) on 16 vCPUs (AMD EPYC), summing to 23 min.", "r²SCAN relaxation in a fixed cell, 8 runs (48 atoms, 3×3×3 k-mesh): from 36 s (4 steps) to 5.9 min (spin-polarised, 8 steps) on 16 vCPUs (AMD EPYC), summing to 21 min.", "Together these used 12 vCPU-hours.", "Its runs, timed or not, include those on the perfect crystal, but not any shared ones behind its elements' energies and its competing phases."]}}